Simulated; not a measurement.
{"formula": "GeSeCl2", "space_group": "Pnna", "property": "orbital make-up of the electronic states", "method": {"name": "r²SCAN+rVV10, with Löwdin's projections of the states", "program": "our DFT code", "known_error": "In our tests on 61 crystals, our DFT code and VASP agreed within 0.05 eV on a centre and 1 point on a share nine times in ten, but another choice of orbitals often changes a share by 10 to 60% of itself, and typically moves a centre by 0.1 eV, or by 0.3 for an early metal's d and 0.7 for a metal's p."}, "notes": ["Our DFT code projects the states on free atoms' orbitals, made orthogonal by Löwdin's method, and our own script averages over energy, so counts and shares are approximate.", "A shell's centre is the mean energy of the middle 80% of its filled states, over all its element's atoms, and its marks are the means around their 10% and 90% points. Its count includes its share of the bonds, so a formally empty shell has one too.", "Energies are from the valence-band top, and states are counted down to −17 eV. A shell may have gaps between its marks, so its centre is a mean and needn't be a level. Weight in a distant band can pull a mark far out, and the centre too.", "The shares of the highest filled and the lowest empty state are means over any states that are degenerate with them. Those within 0.3 eV can differ, since a flatter band nearby can outweigh that state.", "The rest of the states lies in shells that aren't named, such as most elements' outer s, or in no orbital, as between the atoms.", "These states are calculated without spin–orbit coupling, which would split Se 4p.", "The remaining notes are on the crystal's structure and ground state.", "The gap of a halide in r²SCAN+rVV10 is typically 25 to 35% too narrow, by our tests."], "structure": {"cell": {"a": 5.68, "b": 5.368, "c": 15.02}, "sites": [["Ge", "4c", 0.25, 0, 0.1702], ["Se", "4d", -0.0158, 0.25, 0.25], ["Cl", "8e", 0.0241, 0.7192, 0.4127]], "relaxed_in": "r²SCAN+rVV10", "starting_structure": "a calculated one from the Alexandria database"}, "values": {"filled_shells": {"Ge 4s": {"electrons_per_atom": 1.2, "centre_eV": -9.83, "lower_mark_eV": -15.8, "upper_mark_eV": -6.4}, "Ge 4p": {"electrons_per_atom": 2.1, "centre_eV": null, "lower_mark_eV": null, "upper_mark_eV": -2.7}, "Se 4p": {"electrons_per_atom": 4.3, "centre_eV": -1.81, "lower_mark_eV": -5.3, "upper_mark_eV": -0.1}, "Cl 3p": {"electrons_per_atom": 5.3, "centre_eV": -2.56, "lower_mark_eV": -5.0, "upper_mark_eV": -1.3}}, "shares_within_0.3_eV_of_the_valence_band_top_percent": {"Se 4p": 85, "Cl 3p": 12, "Ge 4p": 2, "the rest": 1}, "shares_within_0.3_eV_of_the_conduction_band_bottom_percent": {"Se 4p": 36, "Ge 4s": 34, "Cl 3p": 18, "Ge 4p": 5, "the rest": 7}, "shares_of_the_highest_filled_state_percent": {"Se 4p": 86, "Cl 3p": 12, "the rest": 1}, "shares_of_the_lowest_empty_state_percent": {"Ge 4s": 35, "Se 4p": 32, "Cl 3p": 19, "Ge 4p": 6, "the rest": 8}}, "ground_state": {"method": "r²SCAN+rVV10", "program": "our DFT code", "energy_above_hull_meV_per_atom": 14, "magnetic_order": "none"}, "notes_on_the_results": {"notes": ["Part of Ge 4p lies far down, among the s bands, which pull its lower mark down to −14.7 eV, and can pull its centre too, which comes out at −6.36 eV, so neither is given as a value."]}, "run_times": {"this_property": ["Our DFT code, r²SCAN+rVV10 single point with density of states (16 atoms, 75 k-points, 440-point k-mesh for the density of states): 48 s on 16 vCPUs (Intel Xeon)."]}}